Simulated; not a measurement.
{"formula": "Ti5Si3", "space_group": "I4/mcm", "property": "Bader charges", "method": {"name": "r²SCAN, with Bader's analysis of the density", "program": "our DFT code", "known_error": "In our tests on over 100 crystals, our DFT code's and VASP's mean charges of an element differed by 0.01 e in the median, and by about 0.3 e at most, in perchlorates, where our DFT code's match a calculation with all the electrons."}, "notes": ["Sites are numbered by element in the order of the structure's list, and are given only where an element's atoms differ by 0.05 e or more.", "A Bader charge is not an oxidation state: in a salt it's usually smaller, and in an alloy it also counts how the atoms share the space.", "Our own script averages the atoms' charges, and gives any maximum of the density on a bond between two like atoms of a non-metal or metalloid to those atoms.", "Electrons between the atoms, as in an electride, count as an atom's unless the density has a maximum there."], "caution": "The crystal's structure or ground state is in some doubt; see the notes after the results.", "values": {"mean_charges_e": {"Ti": 1.07, "Si": -1.78}, "charges_of_unlike_sites_e": {"Ti1": 1.14, "Ti2": 1.05, "Si1": -2.0, "Si2": -1.67}, "mean_basin_volumes_Å3": {"Ti": 11.8, "Si": 21.3}}, "structure": {"cell": {"a": 6.545, "c": 11.481}, "sites": [["Ti", "4c", 0, 0, 0], ["Ti", "16l", 0.1666, 0.6666, 0.1505], ["Si", "4a", 0, 0, 0.25], ["Si", "8h", 0.3706, 0.8706, 0]], "relaxed_in": "r²SCAN", "starting_structure": "a calculated one from the Alexandria database"}, "ground_state": {"method": "r²SCAN", "program": "our DFT code", "energy_above_hull_meV_per_atom": 47, "magnetic_order": "antiferromagnetic"}, "notes_on_the_results": {"notes": ["The remaining notes are on the crystal's structure and ground state.", "The crystal lies 47 meV per atom above another structure of this formula, a measured one (COD 1541130) in space group P6_3/mcm.", "DFT often gives a metal weak moments that the real one lacks, so this one's may not be real."]}, "run_times": {"this_property": ["Our DFT code, r²SCAN single point with Bader charges (32 atoms, 216 k-points, spin-polarised): 58 s on 16 vCPUs (AMD EPYC)."]}}